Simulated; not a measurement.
{"material": "amorphous SiO₂/largely crystalline HfO₂ with an oxide layer of 50% La and 50% Lu", "family": "dipole layers between amorphous silica and largely crystalline hafnia", "design": {"dopant": "La", "codopant": "Lu", "share": 50}, "added_cations_1e14_per_cm2": {"La": 3.63, "Lu": 3.63}, "method": "Learned potentials made this structure. NEP89 quenched the two films, and PET-MAD relaxed them, and then, with every mass set to 25 u, melted the middle of the stack at 5000 K, held it at 3200 K for 4.5 ps, cooled it to 1400 K in 9 ps and then to 100 K, and relaxed it. r²SCAN at 500 eV (PAW, Γ point, dipole correction) then relaxed it for up to 12 steps, towards 0.12 eV/Å. Atoms tagged 0 stayed where the potentials put them, and those tagged 2 moved as one body. The undoped stacks' and crystalline oxides' values were calculated beforehand in the DFT code, with the same PAW files. A threshold shift is the vacuum step of a blank, which is the same stack with a layer of HfO₂, less this stack's.", "check_against_measurements": "This method missed its check: for six elements, differences between mean shifts were 0.32 V off, where 0.25 was allowed and predicting no change gives 0.44. That supports a large change's direction, and not its size. The other quantities are unchecked. No measured shift was compared for Lu.", "limits": "There is no silicon channel, gate metal or fixed charge, and the layer was put at the interface by hand. The potentials have no explicit long-range electrostatics. PET-MAD's energies favour large dipoles more than r²SCAN's do, so it probably exaggerates differences between layers. The slab's free faces can set its gap. The melt's height is fixed by an assumed volume for each oxide, which the added thickness mostly repeats.", "note": "This is one small glass. Its step scatters from glass to glass by 0.6 to 1.2 V, depending on the layer, so only the mean of many is a prediction. A state's shares are as the DFT code divides it among the atoms, and another division would give other shares.", "zero_of_the_shifts": "The blank only adds HfO₂ to HfO₂, which should shift nothing, yet its vacuum step lies 0.26 ± 0.05 V from that of the stack with no layer, for an unknown cause. So the zero of these shifts is unsure by about that much, and those from the blank were mostly more negative than the measured ones.", "threshold_shift_of_all_cells_V": {"mean": -0.413, "standard_error": 0.068, "cells": 128, "mean_from_the_stack_with_no_layer": -0.148}, "r2SCAN": {"vacuum_step_hafnia_less_silica_eV": -1.597, "slab_gap_eV": 3.853, "highest_filled_state_shares": {"Si": 0.03, "O": 0.95, "Hf": 0.0, "La": 0.02, "Lu": 0.0}, "lowest_empty_state_shares": {"Si": 0.0, "O": 0.45, "Hf": 0.55, "La": 0.0, "Lu": 0.0}, "threshold_shift_V": 0.057, "largest_force_left_eV_per_angstrom": 0.072, "dopants": {"La": {"effective_coordination_number": 5.62, "oxygen_bond_angstrom": 2.478, "share_of_its_oxygens_on_Si": 0.64, "share_of_its_oxygens_on_Hf": 0.52}, "Lu": {"effective_coordination_number": 5.44, "oxygen_bond_angstrom": 2.228, "share_of_its_oxygens_on_Si": 0.39, "share_of_its_oxygens_on_Hf": 0.72}}, "Si_O_Si_bridges": 38, "oxygens_on_one_Si": 20, "O_O_bonds": 0}, "structure_from_the_learned_potentials": {"cell_angstrom": [10.5, 10.5, 30.0], "elements": "Si O Si O O O O Si Si Si O Si Si O O O O O Si O O O Si Si O O Si O O Si Si O Si O O O O O Si O O Si O O O O O Si Si O O O O Si Si O O O O O O Si Si O O O O Si O Si O O O Hf Hf O Hf Hf O Hf Hf O O O O O O O O O Hf Hf Hf O O O O O O O Hf Hf Hf Hf O O O O Hf O O O Hf O O Hf O O O O O Hf O O O O O Hf O O O O Hf O Hf Hf Hf Hf O O O O O Hf O La Lu La O O La O La O O Lu O O O O O Lu Lu O", "tags": "11111001000011011001110101010110000100111000010100101100000111001011101122211121121121111122211112121112121211111212221211212212111211111211122111111111111111111111", "positions_angstrom": [[6.894, 5.807, 10.118], [0.576, 0.55, 12.749], [0.962, 3.736, 10.7], [4.37, 2.508, 10.126], [7.29, 0.146, 10.247], [4.228, 0.771, 6.342], [3.615, 0.023, 8.697], [9.846, 6.146, 10.362], [8.544, 1.323, 6.458], [1.654, 8.799, 6.962], [7.317, 7.693, 6.44], [6.32, 3.353, 6.494], [7.897, 5.576, 14.553], [0.064, 2.578, 11.372], [10.498, 6.438, 8.884], [0.453, 9.218, 16.392], [2.462, 3.84, 11.28], [3.289, 8.769, 6.793], [4.272, 9.977, 7.312], [9.128, 9.097, 13.152], [8.19, 1.325, 12.614], [4.462, 2.689, 15.034], [1.027, 1.058, 6.174], [5.806, 2.994, 9.536], [3.034, 5.487, 8.359], [3.999, 9.245, 13.404], [7.544, 6.204, 7.082], [8.181, 6.699, 13.396], [8.376, 9.32, 8.322], [7.017, 1.153, 11.505], [6.64, 7.72, 16.282], [3.107, 3.1, 7.468], [0.102, 6.146, 7.304], [7.594, 2.522, 5.91], [7.888, 10.376, 6.042], [2.126, 10.374, 18.891], [9.104, 5.886, 6.775], [1.35, 9.315, 8.504], [9.844, 2.575, 17.087], [9.815, 0.244, 10.235], [0.393, 5.173, 11.131], [2.081, 4.222, 8.004], [1.308, 1.248, 7.779], [0.946, 4.78, 6.996], [2.177, 1.953, 5.395], [8.412, 2.709, 16.388], [8.712, 1.345, 8.103], [4.083, 7.898, 14.282], [7.343, 9.203, 7.042], [6.665, 4.953, 6.502], [7.414, 0.5, 17.648], [1.139, 9.95, 5.915], [3.351, 1.704, 12.541], [3.764, 2.892, 11.606], [8.544, 0.18, 9.226], [5.803, 9.532, 7.434], [6.145, 2.661, 7.973], [0.892, 7.412, 6.654], [7.179, 6.339, 8.661], [8.405, 5.37, 10.544], [1.108, 3.548, 9.14], [0.385, 0.941, 11.228], [2.012, 0.276, 8.89], [4.918, 3.121, 5.657], [9.764, 7.433, 11.318], [10.025, 1.533, 5.813], [1.774, 0.8, 10.385], [9.487, 7.554, 12.931], [5.803, 4.606, 9.748], [3.613, 2.255, 6.168], [5.865, 0.542, 12.446], [5.487, 7.943, 15.147], [2.13, 9.568, 22.756], [9.136, 7.896, 23.886], [0.397, 5.46, 22.278], [0.374, 3.595, 21.193], [9.091, 2.572, 21.714], [4.582, 4.659, 14.335], [9.146, 4.47, 22.783], [3.719, 1.149, 19.182], [5.767, 7.506, 19.87], [7.387, 6.651, 24.014], [2.798, 8.044, 15.285], [7.34, 1.113, 21.574], [5.634, 1.504, 23.46], [2.43, 4.258, 14.651], [9.207, 9.659, 18.96], [5.714, 1.613, 19.679], [5.988, 3.836, 17.504], [3.987, 6.509, 13.436], [3.877, 0.169, 23.293], [7.378, 0.168, 23.304], [5.634, 7.905, 23.879], [2.777, 5.425, 19.862], [3.943, 3.545, 21.286], [4.218, 5.521, 16.186], [1.984, 2.428, 19.663], [3.889, 9.091, 24.596], [9.099, 1.579, 19.923], [9.137, 1.5, 23.476], [0.31, 0.266, 19.613], [4.241, 4.7, 17.98], [2.552, 2.732, 15.941], [3.897, 5.463, 22.276], [2.069, 4.394, 17.438], [2.136, 1.504, 23.458], [7.586, 6.266, 20.347], [2.125, 6.997, 22.079], [4.293, 0.658, 13.94], [3.751, 1.044, 21.395], [5.91, 0.505, 15.113], [2.096, 7.442, 17.907], [2.188, 2.591, 21.765], [5.647, 4.477, 22.773], [5.329, 5.619, 19.368], [0.376, 0.166, 23.303], [5.627, 6.996, 22.074], [3.886, 6.649, 24.017], [9.972, 3.786, 18.202], [0.382, 9.086, 24.604], [6.616, 4.668, 14.188], [7.461, 0.361, 19.608], [7.376, 9.089, 24.605], [0.297, 6.019, 20.248], [2.146, 4.474, 22.775], [0.387, 6.645, 24.023], [7.4, 3.598, 21.16], [7.402, 5.461, 22.276], [2.64, 0.687, 15.336], [7.23, 8.931, 20.23], [9.279, 0.412, 15.065], [5.636, 9.569, 22.744], [9.146, 9.969, 16.882], [0.521, 8.754, 20.309], [1.159, 4.312, 19.258], [9.154, 7.74, 19.992], [5.675, 2.564, 21.67], [2.133, 7.9, 23.885], [3.781, 2.591, 17.686], [7.428, 6.297, 15.982], [0.52, 1.04, 21.495], [9.14, 6.993, 22.078], [9.13, 9.564, 22.759], [2.102, 7.468, 19.887], [0.329, 7.4, 13.853], [1.454, 6.173, 15.801], [2.65, 9.4, 17.01], [3.877, 5.911, 10.669], [6.177, 7.671, 17.814], [5.936, 6.742, 10.97], [9.535, 2.642, 13.999], [9.303, 4.826, 14.749], [7.779, 5.064, 18.233], [10.296, 1.117, 17.704], [3.938, 8.201, 20.06], [7.507, 10.173, 14.0], [4.431, 0.058, 17.705], [6.876, 2.538, 10.659], [4.63, 4.078, 12.292], [9.154, 6.967, 18.244], [7.757, 8.845, 15.884], [5.862, 1.765, 16.834], [0.513, 9.604, 14.272], [0.492, 2.72, 15.903]]}, "structure_after_r2SCAN": {"cell_angstrom": [10.5, 10.5, 30.0], "elements": "Si O Si O O O O Si Si Si O Si Si O O O O O Si O O O Si Si O O Si O O Si Si O Si O O O O O Si O O Si O O O O O Si Si O O O O Si Si O O O O O O Si Si O O O O Si O Si O O O Hf Hf O Hf Hf O Hf Hf O O O O O O O O O Hf Hf Hf O O O O O O O Hf Hf Hf Hf O O O O Hf O O O Hf O O Hf O O O O O Hf O O O O O Hf O O O O Hf O Hf Hf Hf Hf O O O O O Hf O La Lu La O O La O La O O Lu O O O O O Lu Lu O", "tags": "11111001000011011001110101010110000100111000010100101100000111001011101122211121121121111122211112121112121211111212221211212212111211111211122111111111111111111111", "positions_angstrom": [[6.897, 5.779, 10.109], [0.559, 0.582, 12.746], [0.961, 3.731, 10.692], [4.337, 2.488, 10.07], [7.257, 0.142, 10.191], [4.228, 0.771, 6.342], [3.615, 0.023, 8.697], [9.83, 6.106, 10.333], [8.544, 1.323, 6.458], [1.654, 8.799, 6.962], [7.317, 7.693, 6.44], [6.32, 3.353, 6.494], [7.973, 5.479, 14.477], [0.034, 2.576, 11.334], [10.498, 6.438, 8.884], [0.526, 9.048, 16.287], [2.452, 3.818, 11.287], [3.289, 8.769, 6.793], [4.272, 9.977, 7.312], [9.238, 9.036, 13.097], [8.166, 1.249, 12.554], [4.516, 2.529, 14.921], [1.027, 1.058, 6.174], [5.78, 2.998, 9.523], [3.034, 5.487, 8.359], [4.035, 9.114, 13.298], [7.544, 6.204, 7.082], [8.255, 6.631, 13.349], [8.376, 9.32, 8.322], [6.984, 1.133, 11.451], [6.669, 7.591, 16.18], [3.107, 3.1, 7.468], [0.102, 6.146, 7.304], [7.594, 2.522, 5.91], [7.888, 10.376, 6.042], [2.223, 10.148, 18.775], [9.104, 5.886, 6.775], [1.35, 9.315, 8.504], [9.924, 2.368, 16.996], [9.797, 0.229, 10.248], [0.384, 5.158, 11.125], [2.081, 4.222, 8.004], [1.308, 1.248, 7.779], [0.946, 4.78, 6.996], [2.177, 1.953, 5.395], [8.477, 2.572, 16.337], [8.712, 1.345, 8.103], [4.124, 7.764, 14.174], [7.343, 9.203, 7.042], [6.665, 4.953, 6.502], [7.506, 0.294, 17.53], [1.139, 9.95, 5.915], [3.336, 1.637, 12.482], [3.744, 2.842, 11.562], [8.544, 0.18, 9.226], [5.803, 9.532, 7.434], [6.145, 2.661, 7.973], [0.892, 7.412, 6.654], [7.179, 6.339, 8.661], [8.404, 5.308, 10.518], [1.114, 3.54, 9.133], [0.368, 0.945, 11.218], [2.012, 0.276, 8.89], [4.918, 3.121, 5.657], [9.758, 7.411, 11.248], [10.025, 1.533, 5.813], [1.758, 0.789, 10.382], [9.556, 7.491, 12.869], [5.79, 4.606, 9.724], [3.613, 2.255, 6.168], [5.823, 0.483, 12.339], [5.502, 7.834, 15.069], [2.238, 9.288, 22.608], [9.244, 7.617, 23.738], [0.505, 5.18, 22.13], [0.483, 3.325, 21.064], [9.199, 2.3, 21.582], [4.686, 4.509, 14.251], [9.253, 4.191, 22.636], [3.806, 0.936, 19.041], [5.871, 7.277, 19.746], [7.494, 6.372, 23.866], [2.819, 7.883, 15.145], [7.439, 0.848, 21.438], [5.742, 1.225, 23.313], [2.51, 4.124, 14.558], [9.284, 9.406, 18.818], [5.811, 1.36, 19.534], [6.036, 3.635, 17.341], [4.063, 6.366, 13.349], [3.985, -0.111, 23.145], [7.486, -0.111, 23.157], [5.741, 7.625, 23.732], [2.906, 5.185, 19.715], [4.051, 3.273, 21.136], [4.315, 5.376, 16.08], [2.087, 2.194, 19.532], [3.996, 8.811, 24.448], [9.193, 1.311, 19.796], [9.244, 1.221, 23.329], [0.398, 0.002, 19.471], [4.312, 4.518, 17.844], [2.611, 2.574, 15.823], [4.005, 5.184, 22.129], [2.152, 4.186, 17.307], [2.243, 1.225, 23.311], [7.685, 6.005, 20.206], [2.233, 6.718, 21.932], [4.324, 0.542, 13.822], [3.861, 0.776, 21.254], [5.946, 0.35, 14.989], [2.201, 7.23, 17.777], [2.292, 2.314, 21.632], [5.755, 4.197, 22.626], [5.446, 5.414, 19.198], [0.484, -0.113, 23.156], [5.735, 6.717, 21.926], [3.994, 6.37, 23.869], [10.073, 3.551, 18.127], [0.49, 8.807, 24.457], [6.744, 4.517, 14.062], [7.562, 0.101, 19.48], [7.484, 8.81, 24.457], [0.424, 5.759, 20.117], [2.254, 4.195, 22.627], [0.495, 6.366, 23.875], [7.507, 3.324, 21.014], [7.509, 5.181, 22.128], [2.647, 0.509, 15.203], [7.347, 8.674, 20.137], [9.314, 0.294, 14.995], [5.743, 9.29, 22.596], [9.202, 9.775, 16.748], [0.613, 8.493, 20.169], [1.268, 4.064, 19.133], [9.246, 7.475, 19.846], [5.782, 2.288, 21.531], [2.24, 7.62, 23.737], [3.849, 2.383, 17.56], [7.42, 6.15, 15.892], [0.623, 0.767, 21.351], [9.247, 6.714, 21.93], [9.238, 9.284, 22.611], [2.211, 7.226, 19.756], [0.427, 7.309, 13.727], [1.452, 6.003, 15.66], [2.73, 9.202, 16.886], [3.879, 5.954, 10.655], [6.232, 7.593, 17.717], [5.969, 6.721, 10.985], [9.517, 2.542, 13.948], [9.397, 4.77, 14.727], [7.858, 4.791, 18.072], [10.375, 0.91, 17.59], [4.039, 7.959, 19.975], [7.551, 10.037, 13.887], [4.504, -0.134, 17.548], [6.846, 2.538, 10.65], [4.669, 3.976, 12.239], [9.253, 6.693, 18.107], [7.813, 8.673, 15.744], [5.932, 1.549, 16.743], [0.644, 9.54, 14.198], [0.55, 2.555, 15.8]]}, "run_times": ["melt and quench of 2 cells with the learned potential PET-MAD, 64 runs (164 atoms): 2,017 to 5,329 s each on 4 vCPUs (AMD EPYC, Intel Xeon).", "r²SCAN relaxation, 128 runs (164 atoms): 129 to 757 s each on 16 vCPUs (AMD EPYC, Intel Xeon).", "HSE06 single point, 4 runs (164 atoms): 446 to 732 s each on 16 vCPUs (AMD EPYC, Intel Xeon)."]}